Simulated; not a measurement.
{"formula": "LaBiAl2O6", "space_group": "Imm2", "property": "lattice thermal conductivity", "of": {"temperature_K": 300}, "method": {"name": "the phonons' Boltzmann equation with three-phonon, four-phonon and isotope scattering, and wave-like tunnelling between branches, on forces from r²SCAN", "program": "The DFT code, phono3py 4.13 and FourPhonon 1.3, with our own scripts for the force constants", "known_error": "In our test of r²SCAN near 300 K on 44 crystals that are bonded in three dimensions, it lay typically 13% above single crystals' measured values and 50% above polycrystals', and one in ten was off by a factor of 2."}, "notes": ["The crystal is taken as perfectly ordered, and any mixing of its elements on one kind of site, as in a solid solution, would usually lower the conductivity, and greatly if their masses differ widely.", "The conductivity is a mean over directions, for the perfect lattice as it is at 0 K, whether or not that survives to this temperature.", "The force constants were fitted to the forces in 142 randomly displaced supercells, with Born charges found by perturbation theory with r²SCAN.", "The strongest bonds set the cubic forces' share, which says little of a loosely held atom.", "The carriers' medians are weighted by the heat that each mode carries, and that of the free path needn't be the product of the other two. These medians follow whichever modes still carry the heat, so more scattering can raise them.", "Branches are counted from the lowest at each wavevector.", "The phonons' mesh has 810 wavevectors, and a listed mode's share of the heat is that of all its equivalent wavevectors together. The modes nearest Γ also stand for the longer waves that the mesh misses, so their shares, and those of the lowest frequencies, depend on the mesh.", "Tunnelling between branches is in the conductivity, and is left out of the shares of the heat and of the medians.", "An element's sites are numbered in the order in which the structure lists them.", "Wavevectors q are in the reciprocal axes of the conventional cell. After ≡ comes the shortest equivalent one.", "The vibrations are calculated without spin–orbit coupling, which can shift them with such heavy atoms.", "The remaining notes are on the crystal's structure and ground state.", "With spin–orbit coupling a gap in r²SCAN is usually too narrow, so it needn't be nearer the real one than the gap without."], "values": {"conductivity_W_per_m_K": 4.3, "conductivity_by_axis_W_per_m_K": {"a": 4.5, "b": 4.0, "c": 4.4}, "isotopically_pure_conductivity_W_per_m_K": 4.3, "conductivity_in_100_nm_grains_W_per_m_K": 3.5, "conductivity_by_axis_within_one_100_nm_grain_W_per_m_K": {"a": 3.8, "b": 3.5, "c": 3.4}, "frequency_below_which_heat_is_carried_in_100_nm_grains_cm-1": {"50%": 174, "90%": 465}, "percent_of_heat_by_the_lowest_three_branches_in_100_nm_grains": 39, "lattice_thermal_diffusivity_mm2_per_s": 1.5, "isochoric_heat_capacity_MJ_per_m3_K": 2.85, "heat_carriers": {"median_free_path_nm": 4.0, "median_speed_km_per_s": 3.0, "median_lifetime_ps": 2.6, "percent_of_heat_capacity_that_carries_half_the_heat": 3.0}, "frequency_below_which_heat_is_carried_cm-1": {"50%": 85, "90%": 435}, "percent_of_heat_by_frequency_cm-1": {"0 to 100": 53, "100 to 200": 12, "200 to 300": 15, "300 to 400": 7, "400 to 500": 8, "500 to 600": 5, "over 600": 1}, "percent_of_heat_by_branch": {"1": 12, "2": 21, "3": 18, "4": 3, "5": 2, "6": 2, "7 to 30": 42}, "modes_that_carry_the_most_heat": [{"branch": 3, "at": "q = (0, 0, 1/9)", "equivalent_wavevectors": 2, "frequency_cm-1": 45, "speed_km_per_s": 6.2, "lifetime_ps": 25, "percent_of_heat": 4.0}, {"branch": 2, "at": "q = (0, 0, 1/9)", "equivalent_wavevectors": 2, "frequency_cm-1": 29, "speed_km_per_s": 4.0, "lifetime_ps": 60, "percent_of_heat": 3.9}, {"branch": 3, "at": "q = (0, 1/5, 1/9)", "equivalent_wavevectors": 4, "frequency_cm-1": 72, "speed_km_per_s": 5.4, "lifetime_ps": 12, "percent_of_heat": 2.9}, {"branch": 2, "at": "q = (1/9, 0, 1/9)", "equivalent_wavevectors": 4, "frequency_cm-1": 40, "speed_km_per_s": 3.6, "lifetime_ps": 27, "percent_of_heat": 2.5}, {"branch": 2, "at": "q = (1/9, 0, 0)", "equivalent_wavevectors": 2, "frequency_cm-1": 29, "speed_km_per_s": 4.0, "lifetime_ps": 37, "percent_of_heat": 2.5}, {"branch": 3, "at": "q = (0, 1/5, 0)", "equivalent_wavevectors": 2, "frequency_cm-1": 55, "speed_km_per_s": 5.8, "lifetime_ps": 11, "percent_of_heat": 2.1}, {"branch": 3, "at": "q = (1/9, 0, 0)", "equivalent_wavevectors": 2, "frequency_cm-1": 46, "speed_km_per_s": 6.2, "lifetime_ps": 12, "percent_of_heat": 1.9}, {"branch": 3, "at": "q = (1/9, 0, 1/9)", "equivalent_wavevectors": 4, "frequency_cm-1": 55, "speed_km_per_s": 5.3, "lifetime_ps": 8.7, "percent_of_heat": 1.8}], "heat_capacity_weighted_anharmonic_linewidth_percent_of_frequency": 3.6, "cubic_forces_at_classical_thermal_displacements_percent_of_harmonic": 13, "four_phonon_percent_of_heat_carrying_phonons_scattering": 11, "tunnelling_percent_of_conductivity": 15}, "structure": {"cell": {"a": 5.377, "b": 7.542, "c": 5.423}, "sites": [["La", "2a", 0, 0, 0], ["Bi", "2b", 0, 0.5, 0.0525], ["Al", "4d", 0, 0.2464, 0.4907], ["O", "2a", 0, 0, 0.4446], ["O", "2b", 0, 0.5, 0.4931], ["O", "8e", 0.2455, 0.273, 0.2273]], "relaxed_in": "r²SCAN", "starting_structure": "a calculated one, made by putting other elements into a structure from the Materials Project or the Crystallography Open Database and relaxing it with the learned potential PET-OMat"}, "ground_state": {"method": "r²SCAN", "program": "dft", "energy_above_hull_meV_per_atom": 34, "magnetic_order": "none"}, "notes_on_the_results": {"notes": ["The conductivity would be 12% higher without four-phonon scattering, and 1% lower in the relaxation-time approximation.", "Our own correction for the longest sound waves, which phono3py's mesh samples poorly, gives 11% of the conductivity.", "The grains' walls are taken to scatter every phonon. The conductivity in grains includes 0.66 W/(m K) of tunnelling, which was calculated again with the walls' scattering added to the modes' widths. The values by axis within one grain include tunnelling.", "Tunnelling isn't calculated again for the mean values without four-phonon scattering and with one isotope of each element, but is held at 0.66 W/(m K).", "By the fitted force constants, the lowest optical mode at Γ is 49 cm⁻¹, moving the atoms mostly along a, with 66% of its kinetic energy on O (32% on O1 and 29% on O3) and 27% on Bi; and the lowest mode of the waves that double the cell, at the zone-boundary point q = (0, 0, 1) ≡ (0, 1, 0), is 42 cm⁻¹, moving the atoms mostly along a, with 89% of its kinetic energy on Bi. A mode can be low because its atoms are heavy, so these shares needn't show which atom is held most loosely.", "A separate calculation of its harmonic spectrum, by frozen waves, found no imaginary mode at its own wavevectors.", "The remaining notes are on the crystal's structure and ground state.", "The crystal's relaxation began in space group Cm with 10 atoms in the primitive cell, and ended within 0.03 Å of the higher symmetry of space group Imm2.", "Without spin–orbit coupling, a wide gap in r²SCAN of an oxide of Bi is typically within about 10% of the measured edge of absorption."]}, "run_times": {"this_property": ["Drawing of randomly displaced supercells: 2 s on 4 vCPUs (AMD EPYC).", "r²SCAN single point, 144 runs: from 9 s (30 atoms, 12 k-points) to 24 s (50 atoms, 2×2×2 k-mesh) on 4 vCPUs (AMD EPYC), summing to 40 min.", "r²SCAN single point, 2 runs (50 atoms, 16 k-points): 10 to 13 s each on 16 vCPUs (AMD EPYC).", "r²SCAN DFPT permittivity and Born charges with their ground state (10 atoms, 75 k-points, further k-points of its own for the field's response): 16 s on 16 vCPUs (AMD EPYC).", "phono3py and FourPhonon, phonon Boltzmann transport with three-phonon scattering and randomly sampled four-phonon processes, after a fit of force constants to given forces (10 atoms, 810 three-phonon q-points): 3.5 min on 16 vCPUs (AMD EPYC).", "Together these used 3.8 vCPU-hours."]}}